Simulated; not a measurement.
{"formula": "V5MnRu6", "space_group": "Cmmm", "property": "plasma frequency and Fermi velocity", "method": {"name": "r²SCAN", "program": "The DFT code and BoltzTraP2 26.3.1", "known_error": "In our tests on 28 metals, its plasma frequencies missed the measured ones by 13% in the median and were mostly too high, most of all in the magnets Fe and FeSn, at 1.7 and 2.6 times the measured."}, "notes": ["BoltzTraP2 interpolated the bands from 1463 irreducible k-points. The sums over the Fermi surface are at 300 K, without spin–orbit coupling. The plasma frequency is Drude's, unscreened. All electrons are taken to have one mean free path λ, which isn't calculated. Correlations that make electrons heavier are left out.", "These are the figures of the magnetic order that is given, and can change much with that order.", "The remaining notes are on the crystal's structure and ground state.", "r²SCAN can give a metal moments that are too large, or that the real one lacks, and can choose the wrong order."], "structure": {"cell": {"a": 4.233, "b": 12.693, "c": 5.995}, "sites": [["V", "2a", 0, 0, 0], ["V", "4i", 0, 0.3324, 0], ["V", "4j", 0, 0.3378, 0.5], ["Mn", "2d", 0, 0, 0.5], ["Ru", "4l", 0, 0.5, 0.2465], ["Ru", "8n", 0, 0.1693, 0.2509]], "relaxed_in": "r²SCAN", "starting_structure": "a calculated one from the Alexandria database"}, "values": {"plasma_frequency_eV": 3.83, "rms_fermi_velocity_1e5_m_per_s": 3.08, "resistivity_times_mean_free_path_1e-16_ohm_m2": 12.1, "lowest_plasma_frequency_eV": 3.65, "highest_plasma_frequency_eV": 4.01, "resistivity_times_mean_free_path_along_best_axis_1e-16_ohm_m2": 10.5, "resistivity_times_mean_free_path_along_worst_axis_1e-16_ohm_m2": 14.2, "spin_polarisation_of_current_percent": -17}, "ground_state": {"method": "r²SCAN", "program": "dft", "energy_above_hull_meV_per_atom": 14, "magnetic_order": "ferromagnetic"}, "notes_on_the_results": {"notes": ["The plasma frequency is 4.01 eV along a, 3.83 along c and 3.65 along b, with a root mean square of 3.83.", "The resistivity times λ is 10.5 × 10⁻¹⁶ Ω m² along a, 12.2 along c and 14.2 along b, with a harmonic mean of 12.1.", "The mean plasma frequency is 2.48 eV for the majority spin and 2.93 eV for the minority spin, which add in squares. In these sums the two spins have 0.64 and 0.15 states per eV and atom, with root-mean-square velocities of 2.21 and 5.38 × 10⁵ m/s. With one relaxation time, the current's spin polarisation is 17%, in favour of the minority spin."]}, "run_times": {"this_property": ["r²SCAN single point with band energies, 11 runs (12 atoms, 540 k-points, spin-polarised): from 23 s (bands at 88 k-points) to 42 s (bands at 320 k-points) on 16 vCPUs (AMD EPYC), summing to 6.2 min.", "BoltzTraP2, band interpolation and Boltzmann transport, 4 runs (12 atoms, 23 bands): from 7 s (88 irreducible k-points) to 23 s (1,463 irreducible k-points) on 4 vCPUs (AMD EPYC), summing to 52 s.", "Together these used 1.7 vCPU-hours."]}}